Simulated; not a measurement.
{"formula": "La2Au2As3", "space_group": "C2/m", "property": "plasma frequency and Fermi velocity", "method": {"name": "r²SCAN", "program": "The DFT code and BoltzTraP2 26.3.1", "known_error": "In our tests on 28 metals, its plasma frequencies missed the measured ones by 13% in the median and were mostly too high, most of all in the magnets Fe and FeSn, at 1.7 and 2.6 times the measured."}, "notes": ["BoltzTraP2 interpolated the bands from 10280 irreducible k-points. The sums over the Fermi surface are at 300 K, without spin–orbit coupling. The plasma frequency is Drude's, unscreened. All electrons are taken to have one mean free path λ, which isn't calculated. Correlations that make electrons heavier are left out."], "caution": "Some of these results are doubtful; see the notes after them.", "values": {"plasma_frequency_eV": 0.5, "rms_fermi_velocity_1e5_m_per_s": 3.14, "resistivity_times_mean_free_path_1e-16_ohm_m2": 686, "lowest_plasma_frequency_eV": 0.21, "highest_plasma_frequency_eV": 0.68, "resistivity_times_mean_free_path_along_best_axis_1e-16_ohm_m2": 369, "resistivity_times_mean_free_path_along_worst_axis_1e-16_ohm_m2": null}, "structure": {"cell": {"a": 16.003, "b": 4.406, "c": 12.035, "beta": 127.11}, "sites": [["La", "4i", 0.0987, 0, 0.4284], ["La", "4i", 0.2408, 0, 0.8437], ["Au", "4i", 0.1153, 0, 0.1701], ["Au", "4i", 0.4379, 0, 0.1875], ["As", "4i", 0.1144, 0, 0.9561], ["As", "4i", 0.3384, 0, 0.6839], ["As", "4i", 0.4141, 0, 0.3848]], "relaxed_in": "r²SCAN", "starting_structure": "a calculated one from the Alexandria database"}, "ground_state": {"method": "r²SCAN", "program": "dft", "energy_above_hull_meV_per_atom": 21, "magnetic_order": "none"}, "notes_on_the_results": {"notes": ["The plasma frequency is 0.68 eV along b, 0.49 at 18° from the normal to the ab plane and 0.21 at 18° from a, with a root mean square of 0.50. On their own k-mesh, these sums have 0.024 states per eV and atom at the Fermi level.", "The resistivity times λ is 369 × 10⁻¹⁶ Ω m² along b, 754 at 16° from c and 3000 at 16° from the normal to the bc plane, with a harmonic mean of 686. A product of over 999 isn't given as a value, since it is only rough, and the k-mesh's noise can make it far too low.", "These figures aren't quite converged: between the two densest k-meshes that were used, the lowest, the middle and the highest plasma frequency differ by 0.00, 0.02 and 0.02 eV, and their root mean square by 3%.", "In this method it has few carriers, whose number rests on a slight overlap of the bands, so these figures are only rough.", "The remaining notes are on the crystal's structure and ground state.", "The ground state's bands, in r²SCAN, touch or overlap only slightly, and that functional can close a real gap."]}, "run_times": {"this_property": ["r²SCAN single point with band energies, 23 runs (14 atoms, 135 k-points): from 20 s (bands at 69 k-points) to 1.7 min (bands at 1,142 k-points) on 16 vCPUs (AMD EPYC), summing to 28 min.", "BoltzTraP2, band interpolation and Boltzmann transport, 4 runs (14 atoms, 5 bands): from 3 s (69 irreducible k-points) to 8 s (1,224 irreducible k-points) on 4 vCPUs (AMD EPYC), summing to 18 s.", "BoltzTraP2, band interpolation and Boltzmann transport, 2 runs (14 atoms, 5 bands): 36 s (3,727 irreducible k-points) and 5.8 min (10,280 irreducible k-points) on 32 vCPUs (AMD EPYC).", "Together these used 11 vCPU-hours."]}}